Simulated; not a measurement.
{"formula": "Ce3CI5", "space_group": "P-1", "property": "altermagnetism and spin splitting", "method": {"name": "r²SCAN+U (U = 1 eV on Ce)", "program": "dft", "known_error": "Its classing of a given order agreed with a second analysis for all 137 antiferromagnets in our tests, so it is as sure as the calculated order and structure."}, "notes": ["These values belong to the calculated collinear order, which may well not be the real one, and another order would have others.", "The values leave out spin–orbit coupling.", "The remaining notes are on the crystal's structure and ground state.", "In our tests on UO₂, CeO₂ and CeF₃, the gap in r²SCAN+U was about 1 to 3 eV too narrow (against the measured gaps in Chen and Kaltsoyannis, J. Phys. Chem. C 126, 11426, 2022; Lukens et al., Chemical Science, 2023; and Itoh et al., Journal of Luminescence, 2009).", "r²SCAN+U can choose the wrong magnetic order, or give one to a crystal that really has none."], "caution": "The crystal's structure or ground state is in some doubt; see the notes after the results.", "values": {"is_altermagnet": false, "largest_spin_moment_within_a_sphere_μB": 1.03}, "structure": {"cell": {"a": 8.004, "b": 9.737, "c": 9.811, "alpha": 107.45, "beta": 97, "gamma": 104.77}, "sites": [["Ce", "2i", 0.0301, 0.2313, 0.424], ["Ce", "2i", 0.1071, 0.5423, 0.2756], ["Ce", "2i", 0.3758, 0.6364, 0.6833], ["C", "2i", 0.0874, 0.5305, 0.5416], ["I", "2i", 0.0891, 0.8744, 0.3164], ["I", "2i", 0.19, 0.2314, 0.1414], ["I", "2i", 0.2575, 0.587, 0.9667], ["I", "2i", 0.3487, 0.9628, 0.7774], ["I", "2i", 0.4558, 0.3075, 0.5925]], "relaxed_in": "r²SCAN+U (U = 1 eV on Ce)", "starting_structure": "a calculated one from the Materials Project"}, "ground_state": {"method": "r²SCAN+U", "program": "dft", "energy_above_hull_meV_per_atom": 0, "magnetic_order": "antiferromagnetic", "kind_of_order_is_decided_in_this_method": false}, "notes_on_the_results": {"notes": ["In the calculated order, spins are parallel out to 3.59 Å, and opposed in all of the Ce1–Ce2 pairs at 3.68 Å and in all of the Ce1–Ce3 pairs at 3.93 Å. An element's sites are numbered as they come in the structure. The real crystal's pattern can be another.", "It isn't an altermagnet, since an inversion takes one spin's atoms to the other's, which makes the two spins' bands the same at every k-point. None of the orders that were searched is one.", "The remaining notes are on the crystal's structure and ground state.", "One compound that might be among its lowest competing phases, Ce₁₀C₄I₁₅ (structure by analogy, space group P-1, with 29 atoms in its primitive cell), went uncalculated, so the energy above the hull may be too low.", "The magnetic order is undecided, since the lowest states are too close to rank with confidence.", "The gap depends on the order: in r²SCAN+U and on the same k-points, another state, with a net moment of 1.0 μB per formula unit, has a gap that is 0.08 eV narrower."]}}